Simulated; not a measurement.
{"formula": "Ca2AgAu", "space_group": "P2_1/m", "property": "orbital make-up of the electronic states", "method": {"name": "r²SCAN, with Löwdin's projections of the states", "program": "our DFT code", "known_error": "In our tests on 61 crystals, our DFT code and VASP agreed within 0.05 eV on a centre and 1 point on a share nine times in ten, but another choice of orbitals often changes a share by 10 to 60% of itself, and typically moves a centre by 0.1 eV, or by 0.3 for an early metal's d and 0.7 for a metal's p."}, "notes": ["Our DFT code projects the states on free atoms' orbitals, made orthogonal by Löwdin's method, and our own script averages over energy, so counts and shares are approximate.", "A shell's centre is the mean energy of the middle 80% of its filled states, over all its element's atoms, and its marks are the means around their 10% and 90% points. Its count includes its share of the bonds, so a formally empty shell has one too.", "Energies are from the Fermi level, and states are counted down to −12 eV. A shell may have gaps between its marks, so its centre is a mean and needn't be a level. Weight in a distant band can pull a mark far out, and the centre too.", "Densities of states are of both spins, and are converged to about 5%, except beside narrow peaks and in dips. Those at the Fermi level are averaged over about 0.1 eV, so beside a steep edge they take in its tail.", "The empty d shell of Ca is projected on for the shares, and not for the counts.", "The d shell of Ca is wide enough to take in part of the neighbours' states, so its weight at the Fermi level can be too high.", "These states are calculated without spin–orbit coupling, which would split Au 5d."], "caution": "Some of these results are doubtful; see the notes after them.", "structure": {"cell": {"a": 5.936, "b": 4.611, "c": 8.036, "beta": 109.86}, "sites": [["Ca", "2e", 0.2123, 0.25, 0.4324], ["Ca", "2e", 0.2255, 0.25, 0.9269], ["Ag", "2e", 0.6588, 0.25, 0.7868], ["Au", "2e", 0.6482, 0.25, 0.2897]], "relaxed_in": "r²SCAN", "starting_structure": "a calculated one from the Alexandria database"}, "values": {"filled_shells": {"Ag 4d": {"electrons_per_atom": 9.9, "centre_eV": -5.19, "lower_mark_eV": -5.8, "upper_mark_eV": -4.3}, "Au 5d": {"electrons_per_atom": 9.8, "centre_eV": -4.78, "lower_mark_eV": -5.6, "upper_mark_eV": -4.2}}, "states_at_the_fermi_level_per_eV_per_atom": 0.62, "mean_states_per_eV_per_atom_in_ranges_from_the_fermi_level": {"−1.5 to 0 eV": 0.32, "−0.3 to 0 eV": 0.49, "0 to 0.3 eV": 0.55, "0 to 1.5 eV": 0.69}, "shares_at_the_fermi_level_percent": {"Ca 3d": 46, "Au 5d": 2, "Ag 4d": 1, "the rest": 51}, "states_at_the_fermi_level_per_eV_per_atom_of_its_element": {"Ca 3d": 0.57, "Ag 4d": 0.028, "Au 5d": 0.047}}, "ground_state": {"method": "r²SCAN", "program": "our DFT code", "energy_above_hull_meV_per_atom": 0, "magnetic_order": "none"}, "notes_on_the_results": {"notes": ["Within 1.5 eV of the Fermi level the density of states, per eV and atom and averaged over about 0.1 eV, is highest (1.00) at +0.75 eV. Within 1.5 eV of the Fermi level it is lowest (0.15) at −1.40 eV.", "The rest of the states lies in shells that aren't named, such as most elements' outer s, or in no orbital, as between the atoms. At the Fermi level it is so large that the named shells are a poor description. Most metals' empty p shells aren't projected on, so their neighbours' counts and shares take in part of that weight."]}, "run_times": {"this_property": ["Our DFT code, r²SCAN single point with density of states, 2 runs (8 atoms, 280 k-points, 1,512-point k-mesh for the density of states): 35 s each on 16 vCPUs (AMD EPYC).", "Of these, the runs added for the analysis of the shells (methods run: r²SCAN) used 9.3 vCPU-minutes.", "Of these, the runs added for the analysis of the Fermi level (methods run: r²SCAN) used 9.3 vCPU-minutes.", "A calculation may also rest on runs that weren't added for it."]}}